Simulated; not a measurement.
{"formula": "Y(HSO4)3·H2O", "space_group": "P-1", "property": "orbital make-up of the electronic states", "method": {"name": "r²SCAN, with Löwdin's projections of the states", "program": "our DFT code", "known_error": "In our tests on 61 crystals, our DFT code and VASP agreed within 0.05 eV on a centre and 1 point on a share nine times in ten, but another choice of orbitals often changes a share by 10 to 60% of itself, and typically moves a centre by 0.1 eV, or by 0.3 for an early metal's d and 0.7 for a metal's p."}, "notes": ["Our DFT code projects the states on free atoms' orbitals, made orthogonal by Löwdin's method, and our own script averages over energy, so counts and shares are approximate.", "A shell's centre is the mean energy of the middle 80% of its filled states, over all its element's atoms, and its marks are the means around their 10% and 90% points. Its count includes its share of the bonds, so a formally empty shell has one too.", "Energies are from the valence-band top, and states are counted down to −12 eV. A shell may have gaps between its marks, so its centre is a mean and needn't be a level. Weight in a distant band can pull a mark far out, and the centre too.", "The shares of the highest filled and the lowest empty state are means over any states that are degenerate with them. Those within 0.3 eV can differ, since a flatter band nearby can outweigh that state.", "The rest of the states lies in shells that aren't named, such as most elements' outer s, or in no orbital, as between the atoms. Most metals' empty p shells aren't projected on, so their neighbours' counts and shares take in part of that weight.", "The d shell of Y is wide enough to take in part of the neighbours' states, so its weight in the filled states can be too high.", "The remaining notes are on the crystal's structure and ground state.", "The gap in r²SCAN is typically 20 to 30% too narrow, by our tests."], "caution": "Some of these results are doubtful; see the notes after them.", "structure": {"cell": {"a": 6.814, "b": 7.943, "c": 9.605, "alpha": 81.01, "beta": 77.44, "gamma": 77.7}, "sites": [["Y", "2i", 0.1342, 0.1831, 0.1959], ["H", "2i", 0.0575, 0.2602, 0.6933], ["H", "2i", 0.2127, 0.4388, 0.3638], ["H", "2i", 0.4047, 0.2917, 0.3695], ["H", "2i", 0.428, 0.6346, 0.1168], ["H", "2i", 0.5023, 0.6435, 0.3939], ["S", "2i", 0.1969, 0.3848, 0.8175], ["S", "2i", 0.2148, 0.7983, 0.4525], ["S", "2i", 0.305, 0.8307, 0.9623], ["O", "2i", 0.0534, 0.5336, 0.7681], ["O", "2i", 0.1063, 0.8557, 0.5889], ["O", "2i", 0.1172, 0.6806, 0.3988], ["O", "2i", 0.1574, 0.3388, 0.9717], ["O", "2i", 0.175, 0.2294, 0.7461], ["O", "2i", 0.1874, 0.8134, 0.8579], ["O", "2i", 0.1947, 0.9573, 0.06], ["O", "2i", 0.2673, 0.9399, 0.3441], ["O", "2i", 0.2751, 0.3233, 0.3378], ["O", "2i", 0.3275, 0.6489, 0.0526], ["O", "2i", 0.4113, 0.4051, 0.7663], ["O", "2i", 0.422, 0.6879, 0.4863], ["O", "2i", 0.4912, 0.1376, 0.1041]], "relaxed_in": "r²SCAN", "starting_structure": "a calculated one from the Materials Project"}, "values": {"filled_shells": {"Y 4d": {"electrons_per_atom": 1.1, "centre_eV": -4.5, "lower_mark_eV": -8.0, "upper_mark_eV": -1.3}, "H 1s": {"electrons_per_atom": 0.4, "centre_eV": -7.64, "lower_mark_eV": -10.1, "upper_mark_eV": -4.1}, "S 3p": {"electrons_per_atom": 1.3, "centre_eV": -6.28, "lower_mark_eV": -8.6, "upper_mark_eV": -3.4}, "O 2p": {"electrons_per_atom": 4.9, "centre_eV": -3.06, "lower_mark_eV": -7.4, "upper_mark_eV": -0.5}}, "shares_within_0.3_eV_of_the_valence_band_top_percent": {"O 2p": 99, "the rest": 1}, "shares_within_0.3_eV_of_the_conduction_band_bottom_percent": {"Y 4d": 79, "O 2p": 6, "S 3p": 4, "H 1s": 1, "the rest": 9}, "shares_of_the_highest_filled_state_percent": {"O 2p": 99, "the rest": 1}, "shares_of_the_lowest_empty_state_percent": {"Y 4d": 78, "S 3p": 8, "O 2p": 5, "H 1s": 1, "the rest": 8}}, "ground_state": {"method": "r²SCAN", "program": "our DFT code", "energy_above_hull_meV_per_atom": 0, "magnetic_order": "none"}, "notes_on_the_results": {"notes": ["What a shell has below the lowest energy that is counted, as in the 2s bands of N, O and F, is left out, so its count can be short. That limit may run through a band here, so the marks and centres of H 1s may depend on it."]}, "run_times": {"this_property": ["Our DFT code, r²SCAN single point with density of states (44 atoms, 48 k-points, 432-point k-mesh for the density of states): 2.4 min on 16 vCPUs (AMD EPYC)."]}}